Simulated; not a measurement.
{"material": "LaPt₂ on ZnO(000-1)", "family": "contacts to zinc oxide and gallium oxide", "design": {"semiconductor": "ZnO", "face": "(000-1)", "contact": "LaPt2"}, "name": "LaPt₂ on ZnO(000-1)", "semiconductor": "ZnO", "semiconductor_face": "(000-1)", "contact": "LaPt2", "contact_structure": "relaxed from COD 1523578", "contact_space_group": "Fd-3m", "spin": "none, so any magnetic order is left out", "terminating_element": null, "segregated_element": null, "method": "Periodic cells of alternating semiconductor and contact, each with two interfaces and its own orientation of the contact, which takes the strain. The learned potential PET-MAD chose each cell's endings and arrangement. Our DFT code then relaxed all but the semiconductor's middle in r²SCAN (PAW, 480 eV). A barrier joins r²SCAN's Fermi level to the bulk's HSE06 band edges through the electrostatic potential in that middle, with spin–orbit coupling in the valence edge. It is the named face's, and the interface energy is the mean of that face's and the opposite one's. The interface energy is against the bulk semiconductor and the strained contact, whose strain energy is the learned potential's, at the chemical potentials given, which are in the middle of any range that is left free, and against the pure element for any added atoms. That with no reservoir has each cell at the potentials that favour it least, of those that the two crystals allow. A relaxation has settled once its forces are under 0.12 eV/Å and the next step promises under 0.03 eV, or once they are under 0.35 eV/Å and two steps have gained under 0.03 eV.", "check_against_measurements": {"summary": "This method failed its comparison with measurements on such contacts. Against published electron barriers of 28 contacts on ZnO and β-Ga₂O₃, it was 0.57 eV off (root mean square), and 0.28 eV too low on average. The difference between two contacts was 0.75 eV off, which is worse than the 0.25 eV of predicting none, as it makes barriers vary with the metal far more than measured ones do. Compounds and interface energies are unchecked. That comparison came before the search was made to favour stoichiometric faces, and a rerun of most of its cases was still worse than predicting none. The calculated gaps of ZnO and β-Ga₂O₃ are only 2.50 and 4.19 eV, against a measured 3.35 (as quoted in Allen's thesis, University of Canterbury, 2008) and 4.88 (as quoted by Mock et al., Physical Review B 96, 245205, 2017), so hole barriers are probably too low. So these values are this method's, and aren't known to be a real contact's.", "properties": {}}, "notes": ["on this polar face the barrier is rough, as the potential's slope in the semiconductor's middle is followed in a straight line to the face", "every interface is clean and at 0 K; the search lets the outer 3 to 4 Å of each crystal mix, which for a reactive metal can take up most or all of the contact, as that may be only 11 Å thick", "the search is short and can miss the lowest arrangement, and the barriers have no image lowering or band bending", "the k-mesh is shifted to leave out the zone's centre, so states at a band's very edge aren't sampled; a negative barrier means that the Fermi level lies in the band, and its size is rough", "VASP supplied the band edges' small steps from the k-mesh to the true extrema, and the spin–orbit shift", "in choosing the cells, any more or less O than a stoichiometric face has was priced at whichever end of the semiconductor's range of chemical potentials favours it least", "the search could add or remove outer atoms, so the element that meets the contact needn't be the one that usually ends this face"], "caution": "Some of these results are doubtful; see the notes after them.", "electron_barrier_eV": -0.02, "hole_barrier_eV": 2.52, "hse06_band_gap_eV": 2.5, "interface_energy_J_per_m2": -1.24, "interface_energy_with_no_reservoir_J_per_m2": 0.78, "values_are": "means over the cells", "cells_without_a_result": 0, "barrier_standard_error_eV": 0.27, "barrier_standard_error_is": "from the 0.27 eV by which such a contact's cells usually scatter", "chemical_potentials_against_the_elements_eV": {"Zn": -1.64, "O": -1.64, "La": -1.74, "Pt": -0.87}, "cells": [{"contact_face": "(111)", "contact_strains_percent": [1.4, 1.4], "area_angstrom2": 27.3, "formula": "La9O28Pt12Zn27", "electron_barrier_eV": -0.02, "hole_barrier_eV": 2.52, "interface_energy_J_per_m2": -1.24, "rough_electron_barrier_at_the_opposite_face_eV": 0.25, "depth_of_the_deepest_atom_whose_bonding_differs_from_the_bulks_angstrom": 5.3, "k_mesh": [6, 6, 1], "largest_force_eV_per_angstrom": 0.249, "relaxation_settled": true, "thickest_mixed_layer_angstrom": 3.3, "contact_atoms": 21, "contact_atoms_over_3.6_angstrom_from_the_semiconductors": 9, "structure_from_the_learned_potential": {"lattice_angstrom": [[4.858, 2.805, 0.0], [-4.858, 2.805, 0.0], [-0.11, 2.3, 42.029]], "species": ["Pt", "Pt", "Pt", "La", "Zn", "O", "La", "O", "O", "La", "Zn", "O", "O", "Zn", "O", "Zn", "Zn", "Zn", "Zn", "Zn", "O", "O", "O", "Zn", "Zn", "Zn", "O", "O", "O", "Zn", "Zn", "Zn", "O", "O", "O", "Zn", "Zn", "Zn", "O", "O", "O", "Zn", "Zn", "Zn", "O", "O", "O", "Zn", "Zn", "Zn", "O", "O", "O", "Zn", "Zn", "Zn", "O", "O", "O", "La", "O", "La", "Pt", "Zn", "Pt", "Pt", "Pt", "La", "Pt", "La", "Pt", "Pt", "Pt", "La", "Pt", "La"], "cartesian_positions_angstrom": [[2.749, 2.466, -15.455], [0.318, 3.917, -15.499], [0.307, 1.058, -15.298], [-2.052, 2.501, -13.664], [1.131, 2.577, -13.402], [2.35, 3.544, -12.148], [4.463, 2.611, -11.751], [-0.382, 2.849, -12.061], [-3.139, 3.557, -11.456], [1.417, 2.666, -9.996], [-1.724, 2.745, -10.451], [3.593, 3.869, -9.736], [-0.416, 4.089, -9.72], [3.4, 4.116, -7.768], [1.625, 2.889, -7.603], [-3.178, 3.434, -7.493], [-0.232, 4.357, -7.792], [-1.539, 2.8, -5.64], [-0.067, 0.009, -5.636], [1.609, 2.849, -5.56], [1.623, 0.931, -5.009], [-1.627, 0.951, -4.894], [0.002, 3.759, -4.895], [1.619, 0.935, -2.929], [-1.619, 0.935, -2.929], [0.0, 3.74, -2.929], [-1.619, 2.805, -2.296], [0.0, 0.0, -2.296], [1.619, 2.805, -2.296], [-1.619, 2.805, -0.316], [0.0, 0.0, -0.316], [1.619, 2.805, -0.316], [1.619, 0.935, 0.316], [-1.619, 0.935, 0.316], [0.0, 3.74, 0.316], [1.619, 0.935, 2.296], [-1.619, 0.935, 2.296], [0.0, 3.74, 2.296], [-1.619, 2.805, 2.929], [0.0, 0.0, 2.929], [1.619, 2.805, 2.929], [-1.617, 2.8, 4.902], [-0.007, -0.003, 4.903], [1.617, 2.8, 4.905], [1.618, 0.926, 5.529], [-1.625, 0.934, 5.541], [0.0, 3.739, 5.538], [-3.239, 3.708, 7.499], [0.008, 3.743, 7.512], [-1.638, 0.939, 7.516], [1.613, 2.77, 8.129], [-0.016, 0.008, 8.143], [-1.608, 2.811, 8.153], [1.602, 2.658, 10.086], [-0.111, 0.054, 10.105], [-1.491, 2.86, 10.121], [3.123, 3.764, 10.752], [0.103, 3.792, 10.772], [-3.235, 3.627, 10.841], [-3.172, 1.884, 12.503], [-1.186, 2.196, 13.416], [-0.474, 2.116, 15.347], [0.74, 4.889, 15.525], [2.981, 2.129, 15.666], [-2.877, 3.496, 17.637], [1.974, 3.533, 17.651], [-0.442, 4.92, 17.913], [-0.498, 2.111, 19.139], [2.64, 2.107, 19.943], [1.117, 4.909, 20.476], [-1.37, 3.488, 22.124], [3.492, 3.489, 22.158], [1.048, 2.084, 22.157], [1.026, 4.859, 23.842], [-0.575, 2.133, 24.374], [2.645, 2.038, 24.928]]}, "structure_relaxed_in_r2scan": {"lattice_angstrom": [[4.858, 2.805, 0.0], [-4.858, 2.805, 0.0], [-0.002, 2.281, 41.763]], "species": ["Pt", "Pt", "Pt", "La", "Zn", "O", "La", "O", "O", "La", "Zn", "O", "O", "Zn", "O", "Zn", "Zn", "Zn", "Zn", "Zn", "O", "O", "O", "Zn", "Zn", "Zn", "O", "O", "O", "Zn", "Zn", "Zn", "O", "O", "O", "Zn", "Zn", "Zn", "O", "O", "O", "Zn", "Zn", "Zn", "O", "O", "O", "Zn", "Zn", "Zn", "O", "O", "O", "Zn", "Zn", "Zn", "O", "O", "O", "La", "O", "La", "Pt", "Zn", "Pt", "Pt", "Pt", "La", "Pt", "La", "Pt", "Pt", "Pt", "La", "Pt", "La"], "cartesian_positions_angstrom": [[2.699, 2.597, -15.176], [0.29, 4.001, -15.282], [0.281, 1.204, -15.226], [-2.181, 2.611, -13.386], [1.115, 2.6, -13.088], [2.164, 3.826, -11.727], [4.258, 2.628, -11.448], [-0.468, 3.051, -12.021], [-3.322, 3.841, -11.69], [0.985, 2.649, -9.781], [-2.389, 2.619, -10.044], [3.965, 4.061, -9.57], [-1.039, 4.089, -9.566], [3.366, 4.153, -7.616], [1.965, 2.704, -7.569], [-1.626, 3.946, -7.66], [0.609, 5.442, -8.217], [-1.613, 2.737, -5.516], [0.003, -0.069, -5.716], [1.586, 2.731, -5.565], [1.593, 0.864, -4.908], [-1.615, 0.852, -4.9], [0.015, 3.704, -4.902], [1.619, 0.935, -2.929], [-1.619, 0.935, -2.929], [0.0, 3.74, -2.929], [-1.619, 2.805, -2.296], [0.0, 0.0, -2.296], [1.619, 2.805, -2.296], [-1.619, 2.805, -0.316], [0.0, 0.0, -0.316], [1.619, 2.805, -0.316], [1.619, 0.935, 0.316], [-1.619, 0.935, 0.316], [0.0, 3.74, 0.316], [1.619, 0.935, 2.296], [-1.619, 0.935, 2.296], [0.0, 3.74, 2.296], [-1.619, 2.805, 2.929], [0.0, 0.0, 2.929], [1.619, 2.805, 2.929], [-1.612, 2.798, 4.901], [-0.003, -0.005, 4.902], [1.622, 2.798, 4.905], [1.623, 0.923, 5.528], [-1.62, 0.931, 5.543], [0.005, 3.736, 5.539], [-3.23, 3.704, 7.497], [0.016, 3.739, 7.513], [-1.628, 0.934, 7.52], [1.621, 2.765, 8.125], [-0.005, 0.002, 8.146], [-1.6, 2.806, 8.154], [1.615, 2.656, 10.087], [-0.088, 0.04, 10.115], [-1.482, 2.846, 10.123], [3.14, 3.753, 10.734], [0.115, 3.78, 10.758], [-3.22, 3.625, 10.839], [-3.146, 1.883, 12.517], [-1.124, 2.16, 13.406], [-0.535, 2.129, 15.375], [0.844, 4.845, 15.509], [2.848, 2.158, 15.635], [-2.947, 3.523, 17.645], [1.907, 3.548, 17.695], [-0.517, 4.95, 17.831], [-0.549, 2.126, 19.158], [2.617, 2.107, 19.925], [1.053, 4.919, 20.435], [-1.389, 3.506, 22.119], [3.471, 3.507, 22.132], [1.028, 2.106, 22.14], [1.045, 4.914, 23.764], [-0.624, 2.129, 24.361], [2.658, 2.101, 24.932]]}}], "notes_on_the_results": {"notes": ["in cell 1 one or more of the contact's atoms have at least four O neighbours, as in their oxide, which the mixed layer's thickness can miss; the barrier is that of this reacted interface", "at electron barriers under 0.37 eV the Fermi level is inside r²SCAN's own conduction band, whose electrons may hold the barrier up", "in its cell the two crystals have mixed, so the interface isn't abrupt: the barrier there is that of the mixed layer found, and not of the contact's own crystal and face, and the interface energy includes the heat of that reaction, as far as this thin cell and short search let it go", "the search could add or remove atoms at the chemical potentials given, as if from a reservoir, and the interface energy includes what that gained; had the two crystals been their only source, with pure elements left over, the same cells would give 0.78 J/m², or less if those elements reacted in turn"]}, "run_times": ["structure search with the learned potential PET-MAD (76 atoms): 602 s on 16 vCPUs (AMD EPYC).", "r²SCAN relaxation in our DFT code (76 atoms): 729 s on 16 vCPUs (Intel Xeon).", "r²SCAN single point in our DFT code (76 atoms): 447 s on 16 vCPUs (Intel Xeon)."]}